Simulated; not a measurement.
{"formula": "LaCu2ScO2Se2", "space_group": "P4mm", "property": "piezoelectric response", "method": {"name": "r²SCAN, from the Berry phases and stresses of strained cells, the Born charges and the vibrations at Γ, at 0 K", "program": "dft", "known_error": "In our tests of r²SCAN on three crystals like wurtzite, d₃₃ was 2 to 20% from the measured one, and a soft crystal's coefficients, or those whose electrons' and atoms' parts largely cancel, can be much further off."}, "notes": ["The coefficients are the independent ones of one domain, in Voigt's notation, with x along a and y in the plane of a and b. e is for a held strain, and d for a free crystal. Both change sign in the inverted crystal.", "The remaining notes are on the crystal's structure and ground state.", "r²SCAN binds monovalent Cu in oxides too weakly against divalent Cu and the metal, by about 0.1 eV for each Cu atom in our test against measurement. So it makes Cu₂O unstable against CuO and Cu, though the real one is stable.", "r²SCAN puts Cu's and Ag's filled d levels too high, so such a compound's gap is typically 0.6 to 1.1 eV too narrow, and can close."], "values": {"largest_longitudinal_e_C_per_m2": null, "largest_longitudinal_d_pC_per_N": null, "largest_shear_d_pC_per_N": null, "size_of_hydrostatic_d_pC_per_N": null, "largest_longitudinal_g_mV_m_per_N": null, "largest_thickness_coupling_k2_percent": null, "largest_shear_thickness_coupling_k2_percent": null, "largest_clamped_film_e31f_C_per_m2": null, "largest_harvesting_figure_GPa": null, "e_C_per_m2": null, "d_pC_per_N": null}, "structure": {"cell": {"a": 3.876, "c": 8.786}, "sites": [["La", "1a", 0, 0, 0], ["Cu", "2c", 0.5, 0, 0.3699], ["Sc", "1b", 0.5, 0.5, 0.7463], ["O", "2c", 0.5, 0, 0.8433], ["Se", "1a", 0, 0, 0.5428], ["Se", "1b", 0.5, 0.5, 0.1851]], "relaxed_in": "r²SCAN", "starting_structure": "a calculated one from the Open Quantum Materials Database"}, "ground_state": {"method": "r²SCAN", "program": "dft", "energy_above_hull_meV_per_atom": 101, "magnetic_order": "none"}, "notes_on_the_results": {"notes": ["No reliable coefficients were found. With the atoms free, the lowest eigenvalue of the elastic constants, which counts a shear's constant twice, is −131.7 GPa, and still −100.9 GPa with the vibrations and strains stiffened by their likely error, so in this method the structure is mechanically unstable. The lowest eigenvalue belongs to the strain ε₄, with x along a and y in the plane of a and b. What the strained cells gave in r²SCAN follows. Those numbers are for a cell that is held in this shape, and don't count as results. Elastic constants, with the atoms free and no field: C₁₁ = 175, C₁₂ = 50.0, C₁₃ = 57.7, C₃₃ = 112, C₄₄ = −65.9 and C₆₆ = 49.1 GPa. Piezoelectric stress coefficients, with x along a and y in the plane of a and b: e₁₅ = 5.05, e₃₁ = 0.70 and e₃₃ = 0.05 C/m²."]}, "run_times": {"this_property": ["r²SCAN DFPT Γ-point phonons, permittivity and Born charges with their ground state (8 atoms, 192 k-points, further k-points of its own for the field's response): 74 s on 16 vCPUs (Intel Xeon).", "r²SCAN DFPT Γ-point phonons with their ground state (8 atoms, 648 k-points): 54 s on 16 vCPUs (AMD EPYC).", "r²SCAN single point with Berry-phase polarisation, 5 runs (8 atoms, 324 k-points): 20 to 39 s each on 4 vCPUs (Intel Xeon), summing to 2.5 min.", "Together these used 44 vCPU-minutes."]}}